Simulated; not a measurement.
{"formula": "NaCd2AlO4", "space_group": "I-42m", "property": "band gap", "method": {"name": "HSE06, without phonons or spin–orbit coupling, but for the values that name the coupling", "program": "dft", "known_error": "In our tests on 31 oxides and halides of Zn, Cd, Ga, In, Ge, Sn or Sb, HSE06's gap was nearly always narrower than the measured one, by 0.55 eV on average."}, "notes": ["Coordinates of k are in the reciprocal axes of the conventional cell."], "structure": {"cell": {"a": 5.14, "c": 8.516}, "sites": [["Na", "2a", 0, 0, 0], ["Cd", "4d", 0, 0.5, 0.25], ["Al", "2b", 0, 0, 0.5], ["O", "8i", 0.2054, 0.2054, 0.3879]], "relaxed_in": "r²SCAN", "starting_structure": "a calculated one from the Alexandria database"}, "values": {"band_gap_eV": 2.79, "gap_type": "indirect", "valence_top_at": "zone-boundary point k = (0.5, 0.5, 0)", "conduction_bottom_at": "Γ", "least_direct_gap_eV": 3.14, "least_direct_gap_at": "Γ", "band_gap_with_spin_orbit_eV": 2.79}, "ground_state": {"method": "r²SCAN", "program": "dft", "energy_above_hull_meV_per_atom": 65, "band_gap_eV": 1.76, "magnetic_order": "none"}, "notes_on_the_results": {"notes": ["Spin–orbit coupling doesn't change the gap in r²SCAN on this structure, and so is taken not to change HSE06's."]}, "run_times": {"this_property": ["HSE06 single point with band energies (8 atoms, 75 k-points, bands at 4 k-points): 12 s on 16 vCPUs (Intel Xeon).", "r²SCAN+SOC single point with band energies (8 atoms, 75 k-points, with a search for the band edges over many further k-points): 11 s on 16 vCPUs (Intel Xeon).", "Together these used 6.1 vCPU-minutes.", "Of these, the runs added for a study of the band edges with spin–orbit coupling (methods run: r²SCAN+SOC) used 2.9 vCPU-minutes.", "A calculation may also rest on runs that weren't added for it."]}}